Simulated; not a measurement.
{"formula": "LiIn2GeBr5", "space_group": "Cmc2_1", "property": "electric field gradients and quadrupole couplings", "method": {"name": "r²SCAN+rVV10", "program": "dft", "known_error": "In our tests on 74 crystals, 83 quadrupole couplings of various elements lay typically 10% from the measured ones, and within 25% four times in five, though small ones can be far off."}, "notes": ["The gradients are for atoms at rest. Vzz is the tensor's principal value of largest size. A coupling is the size of eQVzz/h, for the isotope's tabulated quadrupole moment Q (Stone, IAEA, INDC(NDS)-0833, 2021). A site's number counts its element's sites in the structure's order.", "Spin–orbit coupling is left out, which can move the gradients at and beside In. In our tests it moved some heavy elements' by next to nothing, and Bi's in Bi₂Se₃ by over half.", "The remaining notes are on the crystal's structure and ground state.", "The gap of a halide in r²SCAN+rVV10 is typically 25 to 35% too narrow, by our tests."], "values": {"sites": {"Li": {"Vzz_1e21_V_per_m2": 0.067, "asymmetry": 0.04, "isotope": "7Li", "quadrupole_coupling_size_MHz": 0.065, "highest_NQR_line_MHz": 0.033}, "In1": {"Vzz_1e21_V_per_m2": 2.67, "asymmetry": 0.09, "isotope": "115In", "quadrupole_coupling_size_MHz": 49.8, "highest_NQR_line_MHz": 8.29}, "In2": {"Vzz_1e21_V_per_m2": -2.71, "asymmetry": 0.12, "isotope": "115In", "quadrupole_coupling_size_MHz": 50.6, "highest_NQR_line_MHz": 8.42}, "Ge": {"Vzz_1e21_V_per_m2": -3.2, "asymmetry": 0.33, "isotope": "73Ge", "quadrupole_coupling_size_MHz": 15.2, "highest_NQR_line_MHz": 2.51}, "Br1": {"Vzz_1e21_V_per_m2": -6.37, "asymmetry": 0.3, "Vzz_axis": "towards a neighbouring Li", "isotope": "79Br", "quadrupole_coupling_size_MHz": 47.5, "highest_NQR_line_MHz": 24.1}, "Br2": {"Vzz_1e21_V_per_m2": 19.1, "asymmetry": 0.33, "Vzz_axis": "towards a neighbouring Ge", "isotope": "79Br", "quadrupole_coupling_size_MHz": 142, "highest_NQR_line_MHz": 72.4}, "Br3": {"Vzz_1e21_V_per_m2": -9.41, "asymmetry": 0.24, "Vzz_axis": "towards a neighbouring Li", "isotope": "79Br", "quadrupole_coupling_size_MHz": 70.2, "highest_NQR_line_MHz": 35.4}, "Br4": {"Vzz_1e21_V_per_m2": -17.3, "asymmetry": 0.37, "Vzz_axis": "at 82° to its shortest bond (to Ge)", "isotope": "79Br", "quadrupole_coupling_size_MHz": 129, "highest_NQR_line_MHz": 66.0}, "Br5": {"Vzz_1e21_V_per_m2": 9.18, "asymmetry": 0.38, "Vzz_axis": "at 73° to its shortest bond (to Li)", "isotope": "79Br", "quadrupole_coupling_size_MHz": 68.5, "highest_NQR_line_MHz": 35.1}}}, "structure": {"cell": {"a": 4.17, "b": 18.713, "c": 13.57}, "sites": [["Li", "4a", 0, 0.0573, 0], ["In", "4a", 0, 0.369, 0.145], ["In", "4a", 0, 0.4051, 0.7681], ["Ge", "4a", 0, 0.2881, 0.4301], ["Br", "4a", 0, 0.0058, 0.661], ["Br", "4a", 0, 0.1502, 0.4527], ["Br", "4a", 0, 0.1875, 0.0714], ["Br", "4a", 0, 0.2185, 0.7919], ["Br", "4a", 0, 0.4547, 0.4009]], "relaxed_in": "r²SCAN+rVV10", "starting_structure": "a calculated one from the Alexandria database"}, "ground_state": {"method": "r²SCAN+rVV10", "program": "dft", "energy_above_hull_meV_per_atom": 117, "magnetic_order": "none"}, "notes_on_the_results": {"notes": ["By Löwdin's projections, Br2's p orbital along the axis of Vzz holds 1.63 electrons, and the two across it 1.82 each on average; Br3's p orbital along the axis of Vzz holds 1.88 electrons, and the two across it 1.75 each on average; Br4's p orbital along the axis of Vzz holds 1.87 electrons, and the two across it 1.70 each on average. These counts move charge from anions to cations, so they compare only between sites with like neighbours, and to about 0.03 electron. In our tests an imbalance of under 0.2 electron followed the gradient poorly."]}, "run_times": {"this_property": ["r²SCAN+rVV10 single point with electric field gradients (18 atoms, 80 k-points): 21 s on 16 vCPUs (Intel Xeon).", "r²SCAN+rVV10 single point (18 atoms, 80 k-points): 32 s on 16 vCPUs (Intel Xeon).", "Together these used 14 vCPU-minutes."]}}